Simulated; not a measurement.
{"formula": "Cs2PtI2Cl4", "space_group": "I4/mmm", "property": "orbital make-up of the electronic states", "method": {"name": "r²SCAN+rVV10, with Löwdin's projections of the states", "program": "our DFT code", "known_error": "In our tests on 61 crystals, our DFT code and VASP agreed within 0.05 eV on a centre and 1 point on a share nine times in ten, but another choice of orbitals often changes a share by 10 to 60% of itself, and typically moves a centre by 0.1 eV, or by 0.3 for an early metal's d and 0.7 for a metal's p."}, "notes": ["Our DFT code projects the states on free atoms' orbitals, made orthogonal by Löwdin's method, and our own script averages over energy, so counts and shares are approximate.", "A shell's centre is the mean energy of the middle 80% of its filled states, over all its element's atoms, and its marks are the means around their 10% and 90% points. Its count includes its share of the bonds, so a formally empty shell has one too.", "Energies are from the valence-band top, and states are counted down to −12 eV, or −17 for Cs 5p, I 5p and Cl 3p. A shell may have gaps between its marks, so its centre is a mean and needn't be a level. Weight in a distant band can pull a mark far out, and the centre too.", "The shares of the highest filled and the lowest empty state are means over any states that are degenerate with them. Those within 0.3 eV can differ, since a flatter band nearby can outweigh that state.", "The rest of the states lies in shells that aren't named, such as most elements' outer s, or in no orbital, as between the atoms. Most metals' empty p shells aren't projected on, so their neighbours' counts and shares take in part of that weight.", "The empty d shell of Cs isn't projected on, so the other atoms' shares take in part of that weight.", "These states are calculated without spin–orbit coupling, which would split Cs 5p, I 5p and Pt 5d, and could mix or swap the make-up of the band edges.", "The remaining notes are on the crystal's structure and ground state.", "The ground state's two gaps alone don't show whether spin–orbit coupling has inverted the bands.", "With spin–orbit coupling a gap in r²SCAN+rVV10 is usually too narrow, unless the bands are inverted, so it needn't be nearer the real one than the gap without."], "caution": "The crystal's structure or ground state is in some doubt; see the notes after the results.", "values": {"filled_shells": {"Cs 5p": {"electrons_per_atom": 6.0, "centre_eV": -7.38, "lower_mark_eV": -7.6, "upper_mark_eV": -7.1}, "Pt 5d": {"electrons_per_atom": 8.4, "centre_eV": -2.91, "lower_mark_eV": -5.2, "upper_mark_eV": -0.7}, "I 5p": {"electrons_per_atom": 5.1, "centre_eV": -1.75, "lower_mark_eV": -4.5, "upper_mark_eV": -0.5}, "Cl 3p": {"electrons_per_atom": 5.5, "centre_eV": -2.8, "lower_mark_eV": -5.1, "upper_mark_eV": -1.0}}, "shares_within_0.3_eV_of_the_valence_band_top_percent": {"I 5p": 42, "Pt 5d": 36, "Cl 3p": 13, "the rest": 9}, "shares_within_0.3_eV_of_the_conduction_band_bottom_percent": {"I 5p": 80, "Cl 3p": 10, "Pt 5d": 4, "the rest": 6}, "shares_of_the_highest_filled_state_percent": {"Pt 5d": 48, "I 5p": 31, "Cl 3p": 8, "the rest": 13}, "shares_of_the_lowest_empty_state_percent": {"I 5p": 86, "Cl 3p": 7, "the rest": 7}}, "structure": {"cell": {"a": 8.085, "c": 8.795}, "sites": [["Cs", "4d", 0, 0.5, 0.25], ["Pt", "2a", 0, 0, 0], ["I", "4e", 0, 0, 0.3342], ["Cl", "8h", 0.2028, 0.2028, 0]], "relaxed_in": "r²SCAN+rVV10", "starting_structure": "a calculated one, made by putting other elements into a structure from the Materials Project or the Crystallography Open Database and relaxing it with the learned potential PET-OMat"}, "ground_state": {"method": "r²SCAN+rVV10", "program": "our DFT code", "energy_above_hull_meV_per_atom": 30, "magnetic_order": "none"}, "notes_on_the_results": {"notes": ["The highest energy at which Cs 5p holds most of the states is −7.16 eV, and the next band begins 1.35 eV above that.", "The remaining notes are on the crystal's structure and ground state.", "Started from a learned potential's guess instead, DFT relaxes the crystal into another form, with space group I4/mmm and 32.32 Å³ per atom, which is 22 meV per atom lower, and which the energy above the hull doesn't count.", "In r²SCAN+rVV10, a gap as narrow as this crystal's is often half the real one, or less."]}, "run_times": {"this_property": ["Our DFT code, r²SCAN+rVV10 single point with density of states (9 atoms, 5×5×5 k-mesh, 10×10×10 k-mesh for the density of states): 20 s on 16 vCPUs (AMD EPYC)."]}}